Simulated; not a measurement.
{"property": "how strain changes a hop's barrier", "host": "fluorite-type CaF2", "formula": "CaF2", "defect": "an interstitial N", "symbol": "N_i", "method": "Plane-wave PAW DFT in our DFT code, in a supercell of 120 sites with one k-point away from Γ, Gaussian smearing of 0.01 eV and no symmetry, at 0 K and without vibrations, dispersion or spin–orbit coupling. The starts are the lowest form and the highest saddle of the lowest path for long-range travel that a search with elastic bands had found in r²SCAN, without strain and with an older build. r²SCAN relaxed the atoms to 0.005 eV/Å without strain, and to 0.01 at each strain of the series. The saddle, to twice those forces, came from a minimum-mode search that tested its curvature and order once but not its ends, and was mostly followed by relaxations across that mode and our own Newton steps along it. HSE06 and PBEsol each moved the atoms again, without strain. Each method has its own lattice and elastic constants, and its cutoff's middle is 570 eV in r²SCAN, 510 eV in HSE06 and 510 eV in PBEsol. Each relaxed cell was searched for lower electronic states, with an open shell's net spin held. A strained one starts from the unstrained structure and magnetic order, so another form may come lower under strain. Dipoles come from the stress less the perfect supercell's, averaged over the defect's own symmetry. Charged formation energies have Kumagai and Oba's correction, with r²SCAN's static permittivity and its slope in the strain. Their dipoles take the band edge's own slope, in place of the program's estimated offset. A barrier is a plain difference of energies.", "known_error": "This kind missed its check against measurements. The main methods missed five measured migration volumes, all small, by 93% of their mean size on average. Only one was in a host with a gap, germanium, where r²SCAN has the right sign but over twice the size. No saddle's anisotropy was checked. A migration volume can depend on the supercell's size, mostly in oxides and Ge. In r²SCAN a larger supercell changed 13 of 77 migration volumes by over 10% and 0.5 Å³, with a median of 19% among those. Ten of them were among the 32 in oxides, and two among the five in Ge.", "definitions": "Strain and stress are positive in tension. The conventional cell's a lies along x and its b in the plane of x and y, and tensors are listed as xx, yy, zz, yz, xz and xy. The elastic dipole is minus the formation energy's slope in the strain, with the atoms' chemical potentials fixed. The relaxation volume is that energy's slope in the pressure, where 1 Å³ is 6.24 meV/GPa. It's the crystal's change of volume at a fixed number of sites. An atom's listed neighbours are only its nearest, and may leave out bonds that are over about a tenth longer. A charged defect's values depend on where its electrons go, and have the Fermi level tied to the valence band's top unless they name the conduction band. Where a strain splits either edge, dipoles and slopes take its mean. The barrier is the saddle's energy over the lowest form's, which needn't lie beside it, and leaves out the defect's formation. The migration dipole is the saddle's less the mean over the lowest form's orientations, and a positive migration volume means that pressure raises the barrier. Under biaxial strain the crystal is a film on the named plane with a free face, and under uniaxial stress a bar along the named direction with free sides, both by linear elasticity. Planes or directions that are alike in r²SCAN are listed apart where another method tells them apart. They may be alike only by chance. Otherwise that method's state has less symmetry, or a slight distortion was averaged away in r²SCAN, and then which of them is singled out is arbitrary. Slopes are for the printed orientation under each equivalent plane or direction. The series takes at each sign the one that lowers the energy most, as if the defect could turn, and does so for the form and the saddle separately, so it gives the easiest copy of this hop, which needn't be enough for long-range travel. The barrier's slopes hold only while a strain splits the lowest form's orientations by less than kT.", "notes": ["Another form lay within 0.15 eV of the lowest, and could fall below it under strain.", "This charge needn't be the stable one at a given Fermi level.", "All the methods share a supercell and k-point that needn't have the host's symmetry. Where an unpaired electron has nearly equal orbitals to choose from, that can pick one or turn the dipole."], "host_crystal": {"space_group": "Fm-3m", "a_b_c_Å": {"r²SCAN": [5.438, 5.438, 5.438], "HSE06": [5.468, 5.468, 5.468], "PBEsol": [5.42, 5.42, 5.42]}, "volume_per_atom_Å3": {"r²SCAN": 13.4, "HSE06": 13.62, "PBEsol": 13.27}, "bulk_modulus_GPa": {"r²SCAN": 89, "HSE06": 83, "PBEsol": 86}, "elastic_constants_in_r²SCAN_GPa": {"C11": 172, "C12": 48, "C44": 35}, "band_gap_eV": {"r²SCAN": 8.03, "HSE06": 9.34, "PBEsol": 7.24}, "gap_under_pressure_meV_per_GPa": {"r²SCAN": 67.1, "HSE06": 76.0, "PBEsol": 67.5}}, "lowest_form": {"charge": -1, "net_spin_μB": 2, "structure_in_r²SCAN": {"point_group_within_0.04_Å": "mmm", "in_words": "One N lies between the sites, with 8 F at 2.48 to 2.60 Å and 6 Ca at 2.59 to 2.67 Å. The largest moments, in μB, are 1.57 on N.", "nearest_atoms_Å": ["N 0.00 0.00 0.00", "F 1.43 -1.42 -1.45", "F -1.42 1.43 -1.44", "F -1.43 1.42 1.45", "F 1.42 -1.43 1.44", "F 1.46 1.46 -1.52", "F -1.46 -1.46 1.52", "Ca 2.59 0.05 0.01", "Ca -2.59 -0.05 -0.01", "Ca 0.05 2.59 0.01", "Ca -0.05 -2.59 -0.01", "F -1.48 -1.48 -1.53", "F 1.48 1.48 1.53", "Ca -0.01 -0.01 -2.67", "Ca 0.01 0.01 2.67"]}, "Bader_charges_and_volumes_in_r²SCAN": "N -0.77 e and 12.7 Å³; the perfect host's Ca +1.69 e and 11.3 Å³; the perfect host's F -0.85 e and 14.4 Å³", "elastic_dipole_eV": {"r²SCAN": [6.4, 6.4, 9.4, 0.0, 0.0, 2.3], "HSE06": [6.4, 6.4, 9.4, 0.0, 0.0, 2.1], "PBEsol": [6.0, 6.0, 8.8, 0.0, 0.0, 2.2]}, "relaxation_volume_Å3": {"r²SCAN": 13.3, "HSE06": 14.2, "PBEsol": 12.8}, "relaxation_volume_with_the_Fermi_level_at_the_conduction_band_Å3": {"r²SCAN": 2.5, "HSE06": 2.0, "PBEsol": 2.0}}, "saddle": {"charge": -1, "net_spin_μB": 2, "structure_in_r²SCAN": {"point_group_within_0.04_Å": "1", "in_words": "One N lies between the sites, with 3 Ca at 2.29 to 2.38 Å, 3 F at 2.37 to 2.48 Å and 2 F at 2.71 to 2.74 Å. One F lies between the sites, with 3 Ca at 2.24 to 2.28 Å, 3 F at 2.41 to 2.53 Å and 1 N at 2.48 Å. A site of F, which in the perfect crystal has 4 neighbours at a mean 2.35 Å, is empty, with 3 Ca at 2.33 to 2.37 Å and 1 Ca at 2.52 Å from its middle. The host's other largest moves are F by 0.35 Å. The largest moments, in μB, are 1.58 on N.", "nearest_atoms_Å": ["F -0.87 -0.32 -0.87", "N 0.88 -0.18 0.88", "Ca -1.42 1.78 -1.42", "Ca -1.35 -0.92 1.27", "Ca 1.28 -0.91 -1.35", "Ca 1.43 1.97 1.44", "F 2.91 0.54 -0.12", "F -0.09 0.58 2.90", "F 0.05 0.59 -2.91", "F -2.91 0.58 0.06", "F -0.04 -2.56 -0.04", "F 2.76 0.56 2.73"]}, "Bader_charges_and_volumes_in_r²SCAN": "N -0.78 e and 15.5 Å³; F -0.82 e and 12.4 Å³", "elastic_dipole_eV": {"r²SCAN": [10.6, 9.5, 10.6, 1.0, -1.2, 0.9], "HSE06": [11.1, 9.9, 11.2, 1.2, -0.8, 0.9], "PBEsol": [10.3, 9.4, 10.3, 1.0, -0.9, 0.8]}, "relaxation_volume_Å3": {"r²SCAN": 18.4, "HSE06": 20.6, "PBEsol": 18.5}, "relaxation_volume_with_the_Fermi_level_at_the_conduction_band_Å3": {"r²SCAN": 7.6, "HSE06": 8.5, "PBEsol": 7.7}}, "hop": {"largest_moves_between_its_ends": "N by (1.3, -1.4, 1.3) Å and F by (1.2, 1.4, 1.2) Å", "barrier_eV": {"r²SCAN": 0.58, "HSE06": 0.52, "PBEsol": 0.55}, "migration_dipole_eV": {"r²SCAN": [3.2, 2.1, 3.2, 1.0, -1.2, 0.9], "HSE06": [3.7, 2.5, 3.8, 1.2, -0.8, 0.9], "PBEsol": [3.3, 2.5, 3.3, 1.0, -0.9, 0.8]}, "migration_volume_Å3": {"r²SCAN": 5.1, "HSE06": 6.4, "PBEsol": 5.7}, "slopes_of_the_barrier": {"meV_per_%_of_biaxial_strain": {"(0 0 1), (1 0 0)": {"r²SCAN": -35, "HSE06": -43, "PBEsol": -40}, "(0 1 0)": {"r²SCAN": -52, "HSE06": -61, "PBEsol": -53}}, "meV_per_%_of_strain_under_uniaxial_stress": {"[1 1 0]": {"r²SCAN": -23, "HSE06": -24, "PBEsol": -22}, "[1 -1 0]": {"r²SCAN": 4, "HSE06": 2, "PBEsol": 2}, "[1 0 -1]": {"r²SCAN": -32, "HSE06": -28, "PBEsol": -28}, "[0 1 1]": {"r²SCAN": -24, "HSE06": -29, "PBEsol": -24}, "[1 0 1]": {"r²SCAN": 4, "HSE06": -4, "PBEsol": 0}, "[0 1 -1]": {"r²SCAN": 6, "HSE06": 6, "PBEsol": 4}}}, "classical_rates_with_an_assumed_prefactor_of_1e13_per_s": {"at_400_°C": {"log10_of_hops_per_s": {"r²SCAN": 8.6, "HSE06": 9.1, "PBEsol": 8.9}, "factor_at_1_GPa_of_pressure": {"r²SCAN": 0.58, "HSE06": 0.5, "PBEsol": 0.54}, "range_of_the_methods_in_decades": 0.4}}}, "agreement_of_the_methods": "Each of the defect's volumes and slopes has 3 methods. Of the 10 that aren't close to zero, they agree on every sign, and their range is a median 14% of the largest size. With r²SCAN in VASP at 600 eV, on the same lattice, elastic constants and k-points, the migration volume is 5.1 Å³ against 5.1, which differs by 0% of the host's volume per atom. Its dipole's components change by up to 0.0 eV and its principal values by 0.0, of at most 4.4.", "series_in_r²SCAN": {"hydrostatic_pressure": {"volume_change_%": [-1.5, 0.0, 1.5], "pressure_GPa": [1.39, 0.0, -1.29], "lowest_form": {"mean_distance_from_N_to_its_8_nearest_F_Å": [2.515, 2.528, 2.541]}, "saddle": {"mean_distance_from_N_to_its_3_nearest_Ca_Å": [2.343, 2.35, 2.358]}, "barrier_eV": [0.625, 0.584, 0.54]}, "biaxial_strain_on_(0 0 1)_unless_another_is_named": {"strain_%": [-2.0, -1.0, 0.0, 1.0, 2.0], "stress_GPa": [-4.1, -1.99, 0.0, 1.87, 3.64], "volume_change_per_unit_strain": 1.44, "lowest_form": {"plane": ["(0 0 1)", "(0 0 1)", null, "(0 1 0)", "(0 1 0)"], "mean_distance_from_N_to_its_8_nearest_F_Å": [2.504, 2.516, 2.528, 2.541, 2.555]}, "saddle": {"plane": ["(0 0 1)", "(0 0 1)", null, "(0 1 0)", "(0 1 0)"], "mean_distance_from_N_to_its_3_nearest_Ca_Å": [2.321, 2.335, 2.35, 2.348, 2.35]}, "barrier_eV": [0.714, 0.65, 0.584, 0.558, 0.551]}, "uniaxial_stress_along_[1 1 0]_unless_another_is_named": {"strain_%": [-1.0, 0.0, 1.0], "stress_GPa": [-1.04, 0.0, 1.02], "volume_change_per_unit_strain": 0.38, "lowest_form": {"direction": ["[1 -1 0]", null, "[1 1 0]"], "mean_distance_from_N_to_its_8_nearest_F_Å": [2.525, 2.528, 2.532]}, "saddle": {"direction": ["[0 1 -1]", null, "[1 0 -1]"], "mean_distance_from_N_to_its_3_nearest_Ca_Å": [2.352, 2.35, 2.357]}, "barrier_eV": [0.62, 0.584, 0.578]}}, "run_times": ["r²SCAN relaxation and search for lower states of the perfect supercell, in our DFT code (120 atoms): 142 s on 8 vCPUs (AMD EPYC).", "r²SCAN relaxation and search for lower states, in our DFT code (121 atoms): 575 s on 8 vCPUs (AMD EPYC 9755).", "r²SCAN relaxations and searches for lower states under strain of the perfect supercell, in our DFT code, 7 runs (120 atoms): 169 to 493 s each on 8 vCPUs (AMD EPYC, Intel Xeon).", "r²SCAN relaxations and searches for lower states under strain, in our DFT code (121 atoms): 2,393 s on 8 vCPUs (AMD EPYC 9755).", "r²SCAN saddle search and search for lower states, in our DFT code (121 atoms): 1,401 s on 8 vCPUs (AMD EPYC 9755).", "r²SCAN saddle searches and searches for lower states under strain, in our DFT code (121 atoms): 2,077 s on 8 vCPUs (AMD EPYC 9755).", "HSE06 relaxation and search for lower states of the perfect supercell, in our DFT code (120 atoms): 22 s on one H200.", "HSE06 relaxation and search for lower states, in our DFT code (121 atoms): 39 s on one H100.", "HSE06 saddle search and search for lower states, in our DFT code (121 atoms): 37 s on one H100.", "PBEsol relaxation and search for lower states of the perfect supercell, in our DFT code (120 atoms): 75 s on 8 vCPUs (AMD EPYC).", "PBEsol relaxation and search for lower states, in our DFT code (121 atoms): 144 s on 8 vCPUs (AMD EPYC 9755).", "PBEsol saddle search and search for lower states, in our DFT code (121 atoms): 168 s on 8 vCPUs (AMD EPYC 9755)."]}